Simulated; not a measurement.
{"formula": "YNi4Au3O12", "space_group": "Im-3", "property": "orbital make-up of the electronic states", "method": {"name": "r²SCAN+U (U = 2.4 eV on Ni), with Löwdin's projections of the states", "program": "our DFT code", "known_error": "In our tests on eleven compounds of Cr to Ni, VASP's U, which acts on other orbitals than our DFT code's, gave the d states 1 to 9 points more of the valence edge, in one made the lowest empty state another band's, and moved the d states' centre up by up to 0.4 eV and the anion's p down by up to 0.6 in the five where those were compared, while another choice of orbitals often changes a share by 10 to 60% of itself."}, "notes": ["Our DFT code projects the states on free atoms' orbitals, made orthogonal by Löwdin's method, and our own script averages over energy, so counts and shares are approximate.", "A shell's centre is the mean energy of the middle 80% of its filled states, over all its element's atoms, and its marks are the means around their 10% and 90% points. Its count includes its share of the bonds, so a formally empty shell has one too.", "What a shell has below the lowest energy that is counted, as in the 2s bands of N, O and F, is left out, so its count can be short.", "Energies are from the Fermi level, and states are counted down to −12 eV. A shell may have gaps between its marks, so its centre is a mean and needn't be a level. Weight in a distant band can pull a mark far out, and the centre too.", "The U lowers the filled states of the shell that it acts on and raises the empty ones, so these figures depend on its size.", "Densities of states are of both spins, and are converged to about 5%, except beside narrow peaks and in dips. Those at the Fermi level are averaged over about 0.1 eV, so beside a steep edge they take in its tail.", "The rest of the states lies in shells that aren't named, such as most elements' outer s, or in no orbital, as between the atoms. Most metals' empty p shells aren't projected on, so their neighbours' counts and shares take in part of that weight.", "The d shell of Y is wide enough to take in part of the neighbours' states, so its weight in the filled states and at the Fermi level can be too high.", "These states are calculated without spin–orbit coupling, which would split Au 5d.", "The remaining notes are on the crystal's structure and ground state.", "r²SCAN+U can choose the wrong magnetic order, or give one to a crystal that really has none."], "caution": "The crystal's structure or ground state is in some doubt; see the notes after the results.", "values": {"filled_shells": {"Y 4d": {"electrons_per_atom": 1.1, "centre_eV": -3.38, "lower_mark_eV": -6.8, "upper_mark_eV": -0.8}, "Ni 3d": {"electrons_per_atom": 8.1, "centre_eV": -3.58, "lower_mark_eV": -6.1, "upper_mark_eV": -1.5}, "Au 5d": {"electrons_per_atom": 8.7, "centre_eV": -3.84, "lower_mark_eV": -6.7, "upper_mark_eV": -1.2}, "O 2p": {"electrons_per_atom": 5.0, "centre_eV": -3.49, "lower_mark_eV": -6.6, "upper_mark_eV": -0.8}}, "states_at_the_fermi_level_per_eV_per_atom": 0.17, "mean_states_per_eV_per_atom_in_ranges_from_the_fermi_level": {"−1.5 to 0 eV": 0.71, "−0.3 to 0 eV": 0.21, "0 to 0.3 eV": 0.16, "0 to 1.5 eV": 0.13}, "shares_at_the_fermi_level_percent": {"O 2p": 63, "Ni 3d": 25, "Au 5d": 8, "the rest": 5}, "states_at_the_fermi_level_per_eV_per_atom_of_its_element": {"Y 4d": 0.015, "Ni 3d": 0.21, "Au 5d": 0.087, "O 2p": 0.18}}, "structure": {"cell": {"a": 7.415}, "sites": [["Y", "2a", 0, 0, 0], ["Ni", "8c", 0.25, 0.25, 0.25], ["Au", "6b", 0, 0.5, 0.5], ["O", "24g", 0, 0.174, 0.2938]], "relaxed_in": "r²SCAN+U (U = 2.4 eV on Ni)", "starting_structure": "a calculated one from the Open Quantum Materials Database"}, "ground_state": {"method": "r²SCAN+U", "program": "our DFT code", "energy_above_hull_meV_per_atom": 0, "magnetic_order": "ferromagnetic"}, "notes_on_the_results": {"notes": ["Within 1.5 eV of the Fermi level the density of states, per eV and atom and averaged over about 0.1 eV, is highest (1.01) at −1.00 eV. Within 1.5 eV of the Fermi level it is lowest (0.052) at the upper end of that range.", "The remaining notes are on the crystal's structure and ground state.", "The Ni ions lie on a symmetry axis and, by a rough count from the net moment, may have their d level partly filled, and no run started from a Jahn–Teller distortion that alternates from ion to ion. So r²SCAN+U could have missed a gap that needs such a distortion, or an order of the orbitals or charges.", "The electrons with a U may settle in several states, and this is the lowest that a search found in this cell.", "The crystal comes out as a metal with its U, which suits insulators: a U favours moments, and an order of charges or orbitals that would open a gap can be missed."]}, "run_times": {"this_property": ["Our DFT code, r²SCAN+U single point with density of states (20 atoms, 7×7×7 k-mesh, 13×13×13 k-mesh for the density of states, spin-polarised): 31 s on 16 vCPUs (AMD EPYC)."]}}